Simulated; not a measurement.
{"formula": "CoGa2O4", "space_group": "Imma", "property": "the electronic and static permittivities, Born charges and optical vibrations at Γ", "method": {"name": "the dielectric response, starting from the crystal as relaxed in r²SCAN+U (U = 2.3 eV on Co)", "program": "our DFT code", "run_in": "r²SCAN+U, with PBEsol+U's ε∞", "by_quantity": ["birefringence: PBEsol+U, on the structure from r²SCAN+U, of the electrons alone, at long wavelengths; in size", "electronic permittivity: PBEsol+U, on the structure from r²SCAN+U", "refractive index: PBEsol+U, on the structure from r²SCAN+U, of the electrons alone, at long wavelengths"], "in_general": "Perturbation theory gives the electronic permittivity and, except in most magnets, the Born charges. Where it can't take the ground state's functional, another stands in. Harmonic vibrations give the ions' part. Against measurements, r²SCAN's electronic permittivity was typically 5% off (HSE06's 2%), at worst 31% high or 66% low, and the top frequency 3%. Across 120 crystals, r²SCAN's static permittivity was typically 4% off below 20, and 21% above. Our DFT code gives the electrons' response and force constants. A repeat uses VASP. Our own scripts take slopes where runs give only forces or Berry phases, impose symmetry and sum rules, find the modes, and apply Gonze and Lee's formulas.", "caveats": ["The real crystal is a cubic spinel with somewhat over half its Co on octahedral sites, mixed with Ga, and the rest on tetrahedral ones. This is an ordered model with all of it on octahedral sites, in Imma, whose a and b axes lie at 45° to the cube's."]}, "caution": "Some of these results are doubtful; see the notes after them.", "structure": {"cell": {"a": 5.794, "b": 5.935, "c": 8.356}, "sites": [["Co", "4c", 0.25, 0.25, 0.25], ["Ga", "4a", 0, 0, 0], ["Ga", "4e", 0, 0.25, 0.6345], ["O", "8h", 0, 0.0043, 0.235], ["O", "8i", 0.2349, 0.25, 0.9978]], "relaxed_in": "r²SCAN+U (U = 2.3 eV on Co)", "starting_structure": "a calculated one from the Alexandria database"}, "values": {"electronic_permittivity": "4.67 (in PBEsol+U, on the structure from r²SCAN+U)", "static_permittivity": 11.1, "refractive_index": "2.161 (in PBEsol+U, on the structure from r²SCAN+U)", "birefringence": "0.03 (in PBEsol+U, on the structure from r²SCAN+U)", "lowest_optical_vibration_at_Γ_in_cm⁻¹": "138 (in r²SCAN+U)", "highest_vibration_at_Γ_without_the_longitudinal_shift_in_cm⁻¹": "714 (in r²SCAN+U)", "highest_vibration_at_Γ_with_the_longitudinal_shift_in_cm⁻¹": 714}, "notes_on_the_results": {"notes": ["Our DFT code calculated the vibrations at Γ and the Born charges in r²SCAN+U, from the forces and the Berry phases with atoms moved, for the relaxed crystal, in its magnetic order. Perturbation theory here doesn't take that functional with spin, so the electronic permittivity is PBEsol+U's, on the same structure. HSE06 gave no electronic permittivity. The response to a field didn't converge with the k-points of our usual mesh, and no finer one was run. So PBEsol stood in, with a U of 3.32 eV on Co. In our tests PBEsol+U's value was 8 to 34% above HSE06's in seven magnets, so it doesn't compare well with another crystal's in HSE06.", "Electronic permittivity ε∞, with the ions held: 4.64 along a, 4.75 along b and 4.62 along c, with a mean of 4.67. Well below the gap and above the vibrations, the mean gives a refractive index of 2.161, and the birefringence is 0.030.", "Born charges in e, as means over directions: Co +2.07 (principal values +1.85, +2.16 and +2.20), Ga1 +3.25, Ga2 +3.05, O1 −2.06 (principal values −2.50, −1.90 and −1.77), O2 −2.13 (principal values −2.64, −1.95 and −1.79).", "Static permittivity, with the ions free and the cell held: 11.9 along a, 11.2 along b and 10.1 along c, with a mean of 11.1. Of the 6.42 that the ions add to the mean, 1.52 comes from the vibration at 375 cm⁻¹ (kinetic energy 64% O and 32% Co), 1.26 from that at 385 cm⁻¹ (60% O and 38% Ga) and 1.24 from that at 399 cm⁻¹ (71% O, 17% Co and 12% Ga). The lowest vibration that adds 0.1 or more is at 151 cm⁻¹ (67% Ga and 25% Co), and adds 0.12. The polar vibrations' mean frequency, weighted by what each adds and taken over inverse squares, is 333 cm⁻¹. That leaves out those under 151 cm⁻¹, which together add only 0.06.", "Optical vibrations at Γ, without the longitudinal shift, run from 138 to 714 cm⁻¹, and number 39. The lowest one's kinetic energy is 72% Co and 22% Ga, and the highest one's 100% O. With the field that a long polar wave brings, the polar vibrations reach 704 cm⁻¹ at most, so the highest frequency is still the 714 of one that isn't polar.", "For comparison, the crystal was relaxed again and calculated wholly in PBEsol, with a U of 3.32 eV on Co. Its volume there is 0.1% smaller. That gives a mean electronic permittivity of 4.69 and a static one of 11.4, with the lowest vibration at 136 cm⁻¹."], "on_the_method": {"caveats": ["Our DFT code calculated the vibrations at Γ and the Born charges in r²SCAN+U, from the forces and the Berry phases with atoms moved, for the relaxed crystal, in its magnetic order. Perturbation theory here doesn't take that functional with spin, so the electronic permittivity is PBEsol+U's, on the same structure. HSE06 gave no electronic permittivity. The response to a field didn't converge with the k-points of our usual mesh, and no finer one was run. So PBEsol stood in, with a U of 3.32 eV on Co. In our tests PBEsol+U's value was 8 to 34% above HSE06's in seven magnets, so it doesn't compare well with another crystal's in HSE06."]}}, "run_times": {"this_calculation": ["Our DFT code, r²SCAN+U finite-difference Γ-point phonons with their ground state (28 atoms, 72 k-points, spin-polarised): 28 min on 16 vCPUs (AMD EPYC).", "Our DFT code, r²SCAN+U single point with Berry-phase polarisation, 16 runs (28 atoms, 100 k-points, spin-polarised): 80 s to 10 min each on 16 vCPUs, summing to 94 min.", "Our DFT code, HSE06 single point (28 atoms, 3×3×3 k-mesh, spin-polarised): 9.5 min on 16 vCPUs (Intel Xeon).", "Our DFT code, HSE06 DFPT permittivity and Born charges with their ground state (28 atoms, 3×3×3 k-mesh, spin-polarised): 31 min on 32 vCPUs (AMD EPYC).", "Our DFT code, PBEsol+U single point, 2 runs (28 atoms, 36 k-points, spin-polarised): 19 to 22 s each on 4 vCPUs (AMD EPYC).", "Our DFT code, PBEsol+U single point, 2 runs (28 atoms, 150 k-points, spin-polarised): 18 to 50 s each on 16 vCPUs.", "Our DFT code, PBEsol+U search for the lowest filling of the orbitals (28 atoms, 8 k-points, spin-polarised, light settings): 50 s on 4 vCPUs (AMD EPYC).", "Our DFT code, PBEsol+U single point with band energies, 4 runs (28 atoms, 150 k-points, spin-polarised): from 17 s (bands at 4 k-points) to 55 s (bands at 72 k-points) on 16 vCPUs, summing to 2.5 min.", "Our DFT code, PBEsol+U DFPT permittivity and Born charges with their ground state (28 atoms, 90 k-points, 360-point k-mesh for the field's response in a reduced basis, spin-polarised): 6.8 min on 16 vCPUs (AMD EPYC).", "Our DFT code, PBEsol+U relaxation (28 atoms, 36 k-points, spin-polarised, 6 steps): 49 s on 16 vCPUs (AMD EPYC).", "Our DFT code, PBEsol+U DFPT Γ-point phonons, permittivity and Born charges with their ground state (28 atoms, 90 k-points, 360-point k-mesh for the field's response in a reduced basis, spin-polarised): 2.1 h on 16 vCPUs (Intel Xeon).", "Together these used 88 vCPU-hours."]}}